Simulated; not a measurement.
{"formula": "Cs3Al2Bi3", "space_group": "P2_1/m", "property": "electric field gradients and quadrupole couplings", "method": {"name": "r²SCAN+rVV10", "program": "dft", "known_error": "In our tests on 74 crystals, 83 quadrupole couplings of various elements lay typically 10% from the measured ones, and within 25% four times in five, though small ones can be far off."}, "notes": ["The gradients are for atoms at rest. Vzz is the tensor's principal value of largest size. A coupling is the size of eQVzz/h, for the isotope's tabulated quadrupole moment Q (Stone, IAEA, INDC(NDS)-0833, 2021, and for Bi arXiv:2503.19488). A site's number counts its element's sites in the structure's order. The gradients are calculated with harder PAW data than usual, which can change the gradients at elements other than Bi by about a tenth.", "Spin–orbit coupling is left out, which can move the gradients at and beside Bi. In our tests it moved some heavy elements' by next to nothing, and Bi's in Bi₂Se₃ by over half.", "The remaining notes are on the crystal's structure and ground state.", "The ground state's two gaps alone don't show whether spin–orbit coupling has inverted the bands.", "Without spin–orbit coupling, the gap in r²SCAN+rVV10 of a compound of Pb, Bi or Po can be far wider than the real one, as it is in PbTe and Bi₂Te₃.", "With spin–orbit coupling a gap in r²SCAN+rVV10 is usually too narrow, unless the bands are inverted, so it needn't be nearer the real one than the gap without."], "caution": "Some of these results are doubtful; see the notes after them.", "structure": {"cell": {"a": 8.665, "b": 6.495, "c": 11.852, "beta": 109.6}, "sites": [["Cs", "2e", 0.0384, 0.25, 0.146], ["Cs", "2e", 0.3496, 0.25, 0.9393], ["Cs", "2e", 0.9579, 0.25, 0.5964], ["Al", "4f", 0.4863, 0.0013, 0.3461], ["Bi", "2e", 0.3106, 0.25, 0.4631], ["Bi", "2e", 0.6845, 0.25, 0.2655], ["Bi", "2e", 0.7245, 0.25, 0.8275]], "relaxed_in": "r²SCAN+rVV10", "starting_structure": "a guess, made by putting other elements into another crystal's structure, and relaxing or resizing it with learned potentials"}, "values": {"sites": {"Cs1": {"Vzz_1e21_V_per_m2": -5.49, "asymmetry": 0.36, "isotope": "133Cs", "quadrupole_coupling_size_MHz": 0.456, "highest_NQR_line_MHz": 0.096}, "Cs2": {"Vzz_1e21_V_per_m2": -4.65, "asymmetry": 0.9, "isotope": "133Cs", "quadrupole_coupling_size_MHz": 0.385, "highest_NQR_line_MHz": 0.075}, "Cs3": {"Vzz_1e21_V_per_m2": -5.59, "asymmetry": 0.52, "isotope": "133Cs", "quadrupole_coupling_size_MHz": 0.464, "highest_NQR_line_MHz": 0.097}, "Al": {"Vzz_1e21_V_per_m2": -1.33, "asymmetry": 0.51, "isotope": "27Al", "quadrupole_coupling_size_MHz": 4.7, "highest_NQR_line_MHz": 1.35}, "Bi1": {"Vzz_1e21_V_per_m2": 16.3, "asymmetry": 0.86, "Vzz_axis": "along c", "isotope": "209Bi", "quadrupole_coupling_size_MHz": 167, "highest_NQR_line_MHz": 26.1}, "Bi2": {"Vzz_1e21_V_per_m2": -42.2, "asymmetry": 0.04, "Vzz_axis": "at 88° to its shortest bond (to Al)", "isotope": "209Bi", "quadrupole_coupling_size_MHz": 431, "highest_NQR_line_MHz": 71.8}, "Bi3": {"Vzz_1e21_V_per_m2": -40.6, "asymmetry": 0.16, "Vzz_axis": "at 87° to its shortest bond (to Al)", "isotope": "209Bi", "quadrupole_coupling_size_MHz": 415, "highest_NQR_line_MHz": 69.0}}}, "ground_state": {"method": "r²SCAN+rVV10", "program": "dft", "energy_above_hull_meV_per_atom": 0, "magnetic_order": "none"}, "notes_on_the_results": {"notes": ["By Löwdin's projections, Bi1's p orbital along the axis of Vzz holds 1.12 electrons, and the two across it 1.22 each on average; Bi2's p orbital along the axis of Vzz holds 1.40 electrons, and the two across it 1.16 each on average; Bi3's p orbital along the axis of Vzz holds 1.40 electrons, and the two across it 1.16 each on average. These counts move charge from anions to cations, so they compare only between sites with like neighbours, and to about 0.03 electron. In our tests such counts followed large changes of a gradient, but not always those of about 10%.", "Where the asymmetry is near 1, Vzz's sign and axis say little."]}, "run_times": {"this_property": ["r²SCAN+rVV10 single point with electric field gradients (16 atoms, 72 k-points, 800 eV cutoff): 56 s on 16 vCPUs (Intel Xeon).", "r²SCAN+rVV10 single point (16 atoms, 72 k-points): 21 s on 16 vCPUs (Intel Xeon).", "Together these used 21 vCPU-minutes."]}}